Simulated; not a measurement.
{"formula": "Ni2PdZn4", "space_group": "I4/mmm", "property": "optical response and colour of a metal", "method": {"name": "r²SCAN", "program": "dft", "known_error": "In our tests on 21 metals, its reflectance near 633 nm missed the measured one by 4 percentage points in the median, but by 19 to 28 in copper, TiN and AuAl₂, and in an earlier test by 38 in VN."}, "notes": ["The spectrum is that of independent particles, without local fields or spin–orbit coupling. The free electrons' damping isn't calculated, but taken as 0.1 eV. The transitions between bands are smeared by 0.1 eV, and their lifetimes, which would smooth peaks and dips, are left out.", "A reflectance is a flat surface's at normal incidence, and the colour is that of its mirror reflection in daylight. They and ε are means over polarisations. The film is free-standing and has that mean ε, and the sunlight is AM1.5G. The sphere is far smaller than the wavelength, and a value for a range is a mean over photon energy.", "The lowest plasmon is taken as the first energy at which ε₁ rises through zero with an ε₂ under 2, or under 5 if that zero is sharp. The strongest peak of energy loss can lie far higher. Over 8 eV ε₁ often grazes zero, so the plasmon can be many eV wide, and another zero could have counted. Its energy hasn't been tested against measurement."], "values": {"unscreened_plasma_energy_of_free_electrons_eV": 4.68, "least_unscreened_plasma_energy_over_polarisations_eV": 4.19, "polarisation_of_plasmon_and_onset": "across c", "lowest_plasmon_eV": 12.91, "interband_onset_eV": null, "reflectance_percent": {"450 nm": 47, "550 nm": 58, "633 nm": 66, "650 nm": 66}, "permittivity_at_633_nm": {"ε1": -10, "ε2": 15}, "interband_ε2": {"0.5 eV": 124, "0.75 eV": 59, "1 eV": 35, "1.25 eV": 27, "1.5 eV": 20, "2 eV": 13, "3 eV": 9.7, "5 eV": 5.9}, "plasmonic_quality_−ε1/ε2_at_633_nm": 0.7, "colour_CIELAB": {"L*": 81, "a*": 3, "b*": 11, "C*": 11}, "sunlight_absorbed_by_an_opaque_piece_percent": 34, "daylight_through_a_10_nm_film_percent": 34, "width_of_hyperbolic_range_eV": 0.0, "absorption_of_a_small_sphere_in_water_um2_per_um3": {"400 to 700 nm": 23, "700 to 1350 nm": 4.5}, "mean_interband_ε2_from_800_to_2500_nm": 49}, "structure": {"cell": {"a": 5.938, "c": 5.458}, "sites": [["Ni", "4c", 0, 0.5, 0], ["Pd", "2a", 0, 0, 0], ["Zn", "8f", 0.25, 0.25, 0.25]], "relaxed_in": "r²SCAN", "starting_structure": "a calculated one from the Alexandria database"}, "ground_state": {"method": "r²SCAN", "program": "dft", "energy_above_hull_meV_per_atom": 75, "magnetic_order": "none"}, "notes_on_the_results": {"notes": ["The free electrons' plasma energy is 4.68 eV (4.9 across c and 4.2 along c). The plasmon is given for light polarised across c, where the crystal conducts best. With the transitions between bands, the lowest plasmon lies at 12.91 eV, where that polarisation's ε₁ rises through zero and ε₂, with the free electrons' part, is 1.3.", "Up to 8 eV, the mean ε₂ of the transitions between bands has a local peak of 128 at 0.5 eV. For light polarised across c, the ε₂ of the transitions between bands is already over 1 at 0.3 eV, the lowest energy that is looked at, so no onset is given. A clear window, in which it stays under 1 just above the plasmon, is looked for only where the plasmon lies under 5 eV.", "At 633 nm, depending on the polarisation, it reflects 65% across c and 67% along c, a contrast of 3 points by the unrounded values.", "The absorption of a small sphere of it in water has no strong, clear peak between 0.5 and 5 eV, but rises to 81 μm² per μm³ by 5 eV. The sphere's plasmon needs ε₁ near −3.5 and a small ε₂.", "From 4.08 eV to 4.32 eV, ε₁ is negative for one polarisation and positive for another. But to count as hyperbolic it has to be larger in size than ε₂ in both, and no such range is 0.05 eV wide. Within that stretch it comes nearest at 4.20 eV, where ε is −1.6 + 7.5i across c and 0.77 + 6.8i along c."]}, "run_times": {"this_property": ["r²SCAN single point with independent-particle optics (7 atoms, 9×9×9 k-mesh, 99 bands, k·p interpolation between the k-points): 92 s on 4 vCPUs (Intel Xeon)."]}}